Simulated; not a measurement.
{"material": "amorphous Si₈₄Mg₁₆ oxynitride with 49% N", "nominal_atomic_percent": {"Mg": 6.46, "N": 29.23, "O": 30.42, "Si": 33.9}, "how_its_cells_were_made": "The learned potential PET-MAD-S 1.6 cooled 6 melts of about 100 atoms (starting temperature 3800 to 4400 K) at 84 to 97 K/ps, with its pressure corrected to DFT's, to 45% of their starting temperature, and then to 300 K in a few ps. VASP, in r²SCAN+rVV10 without spin, then relaxed each glass's atoms and volume at 0 K. Springs kept the hot anions from pairing. So fast a quench leaves more disorder than a real glass has, and the composition may really crystallise or unmix.", "cell": "Number 5 of 6. One cell's values scatter about the glass's.", "atoms_in_the_cell": {"Mg": 6, "N": 30, "O": 31, "Si": 35}, "structure": {"method": "A learned potential's quench, last relaxed in r²SCAN+rVV10 by our DFT code.", "cubic_cell_side_angstrom": 10.385, "positions_angstrom": {"Mg": [[7.12, 4.56, 9.27], [1.87, 9.89, 5.35], [1.55, 7.07, 4.5], [3.79, 5.7, 9.79], [9.39, 8.17, 3.51], [9.29, 5.34, 7.5]], "N": [[10.13, 4.59, 1.24], [6.83, 0.73, 1.77], [3.11, 6.3, 1.16], [1.62, 0.95, 6.92], [1.38, 0.73, 1.53], [6.85, 8.34, 1.03], [10.16, 9.37, 5.29], [6.63, 3.07, 6.31], [2.18, 8.93, 3.41], [4.6, 7.4, 3.52], [3.05, 6.5, 8.15], [1.96, 3.2, 5.06], [4.29, 9.25, 7.8], [5.82, 7.8, 5.96], [8.23, 5.6, 2.7], [6.34, 5.36, 4.61], [4.22, 4.85, 6.1], [9.2, 1.97, 0.98], [9.57, 3.81, 6.28], [0.47, 6.82, 2.54], [0.06, 1.45, 3.8], [0.52, 6.64, 10.08], [1.47, 8.96, 8.49], [9.26, 4.35, 9.31], [7.98, 6.36, 0.21], [8.8, 1.11, 6.43], [7.24, 2.95, 2.89], [4.06, 1.99, 6.1], [7.02, 5.59, 7.31], [5.21, 1.66, 8.57]], "O": [[8.16, 8.19, 6.72], [2.33, 0.9, 9.57], [4.39, 3.23, 3.8], [5.99, 0.24, 6.65], [10.04, 0.5, 8.81], [3.83, 2.44, 0.5], [5.64, 1.04, 4.2], [5.79, 5.6, 2.08], [7.29, 10.31, 8.78], [1.73, 8.52, 0.82], [1.15, 2.9, 10.14], [2.85, 1.11, 3.9], [2.4, 8.11, 6.12], [5.04, 4.31, 9.31], [4.66, 9.71, 2.31], [6.6, 7.8, 8.73], [6.58, 2.95, 0.18], [0.11, 4.48, 3.88], [10.22, 7.16, 7.56], [5.19, 10.0, 10.24], [9.84, 6.86, 5.06], [3.08, 5.4, 3.62], [10.02, 9.65, 2.26], [1.97, 2.96, 2.2], [1.53, 5.46, 6.02], [8.11, 2.36, 8.32], [2.44, 3.68, 7.65], [9.14, 8.52, 9.5], [8.14, 0.39, 4.02], [4.17, 9.63, 4.95], [7.23, 7.72, 3.44]], "Si": [[2.47, 2.34, 6.66], [10.15, 0.96, 2.09], [6.98, 4.61, 3.21], [0.22, 7.92, 9.01], [2.83, 8.15, 7.7], [1.49, 6.92, 1.13], [9.48, 0.51, 5.01], [5.52, 10.32, 8.69], [7.25, 6.81, 1.84], [5.03, 9.29, 6.27], [7.52, 2.2, 1.27], [6.9, 7.28, 7.2], [2.21, 1.93, 0.55], [4.08, 6.15, 2.49], [8.35, 2.74, 6.7], [5.02, 2.77, 9.84], [9.67, 8.0, 6.17], [8.58, 0.77, 8.15], [3.85, 8.93, 3.47], [6.97, 1.28, 3.38], [1.62, 2.19, 3.55], [9.95, 5.38, 2.67], [3.47, 4.24, 4.67], [0.52, 4.23, 5.4], [7.68, 7.94, 9.95], [6.02, 4.72, 6.18], [9.56, 5.62, 0.02], [4.24, 1.74, 4.44], [10.04, 3.32, 0.13], [2.85, 5.22, 7.11], [1.38, 9.5, 2.02], [1.3, 0.31, 8.47], [5.53, 1.86, 6.91], [5.9, 9.76, 1.27], [6.04, 7.09, 4.42]]}}, "density": {"method": "The volume that VASP's r²SCAN+rVV10 gave after the learned potential's quench.", "known_error": "It was 4% from the measured density (root mean square) in 45 oxide glasses and dense films.", "g_per_cm3": 3.03}, "thermal_conductivity": {"method": "Calculated by the harmonic theory of Allen and Feldman, in r²SCAN+rVV10 without spin, by our plane-wave PAW DFT code. That relaxed the cell's atoms again at its volume, to 0.003 eV/Å, and found its force constants by perturbation theory, at 500 eV and Γ. They were interpolated to 4×4×4 wavevectors, with the long-ranged forces of the Born charges. A mode's diffusivity sums its couplings to the others by the heat flux, and we gave that sum's delta function a Gaussian's standard deviation of 1.6 meV, which is four spacings of the lower half of the modes. The modes have Bose–Einstein statistics, and the structure is frozen at every temperature. Anharmonicity, the long free paths of sound waves, any electrons' heat and a film's interfaces are left out.", "known_error": "It usually reads low, and it failed its check on films. For about 55 bulk oxide glasses at room temperature, it gave a median 0.8 of the measured value, and 0.65 to 1.1 for eight in ten. About a quarter of those were measured as diffusivities, which we multiplied by our own heat capacities. For 19 oxide and nitride films the median was 0.8 too, but that range was 0.5 to 1.6, and it predicted the changes between one laboratory's films no better than assuming none. In–Zn and In–Ga–Zn oxides read 0.45 to 0.75, and no oxide of Hf or Zr could be checked. Other temperatures are nearly unchecked, and the cold values can be much lower still, as Si₃N₄'s was at 100 K.", "cautions": ["Some of these results are doubtful; see the notes after them."], "at_300_k_w_per_m_k": 1.26, "along_x_y_and_z_at_300_k_w_per_m_k": [1.25, 1.28, 1.25], "by_temperature_w_per_m_k": {"100 K": 0.494, "150 K": 0.777, "200 K": 0.989, "250 K": 1.14, "300 K": 1.26, "400 K": 1.42, "500 K": 1.51, "600 K": 1.57}, "notes_on_the_results": {"cautions": ["In this cell, halving or doubling the Gaussian changes the value at 100 K by 12%."]}}, "dielectric_response": {"method": "Perturbation theory in r²SCAN+rVV10 by our DFT code, on a shifted 2×2×2 mesh, with the ions' part from the harmonic modes at Γ. One soft mode can dominate that part in a cell.", "known_error": "These weren't themselves checked against measurements. In 356 oxide cells both constants were a median 2% above those of a method in VASP, whose static constant erred by about 25% against measured oxides. That one was 1.6 to 1.8 times too high for five of nine films with much La or Zr, and only 0.4 to 0.6 of the four highest measured constants, those of Nb₂O₅, SrTa₂O₆, LaLuO₃ and a bismuth borate.", "electronic_dielectric_constant": 3.38, "static_dielectric_constant": 8.27, "mean_born_charges_e": {"Mg": 2.12, "N": -2.27, "O": -1.93, "Si": 3.29}}, "run_times": ["r²SCAN+rVV10 relaxation, perturbation theory with a field and Allen–Feldman sums in our DFT code (102 atoms): 354 s on 16 vCPUs (AMD EPYC)."]}